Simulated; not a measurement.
{"material": "amorphous SiO₂/largely crystalline HfO₂ with an oxide layer of 50% La and 50% Lu", "family": "dipole layers between amorphous silica and largely crystalline hafnia", "design": {"dopant": "La", "codopant": "Lu", "share": 50}, "added_cations_1e14_per_cm2": {"La": 3.63, "Lu": 3.63}, "method": "Learned potentials made this structure. NEP89 quenched the two films, and PET-MAD relaxed them, and then, with every mass set to 25 u, melted the middle of the stack at 5000 K, held it at 3200 K for 4.5 ps, cooled it to 1400 K in 9 ps and then to 100 K, and relaxed it. r²SCAN at 500 eV (PAW, Γ point, dipole correction) then relaxed it for up to 12 steps, towards 0.12 eV/Å. Atoms tagged 0 stayed where the potentials put them, and those tagged 2 moved as one body. The undoped stacks' and crystalline oxides' values were calculated beforehand in the DFT code, with the same PAW files. A threshold shift is the vacuum step of a blank, which is the same stack with a layer of HfO₂, less this stack's.", "check_against_measurements": "This method missed its check: for six elements, differences between mean shifts were 0.32 V off, where 0.25 was allowed and predicting no change gives 0.44. That supports a large change's direction, and not its size. The other quantities are unchecked. No measured shift was compared for Lu.", "limits": "There is no silicon channel, gate metal or fixed charge, and the layer was put at the interface by hand. The potentials have no explicit long-range electrostatics. PET-MAD's energies favour large dipoles more than r²SCAN's do, so it probably exaggerates differences between layers. The slab's free faces can set its gap. The melt's height is fixed by an assumed volume for each oxide, which the added thickness mostly repeats.", "note": "This is one small glass. Its step scatters from glass to glass by 0.6 to 1.2 V, depending on the layer, so only the mean of many is a prediction. A state's shares are as the DFT code divides it among the atoms, and another division would give other shares.", "zero_of_the_shifts": "The blank only adds HfO₂ to HfO₂, which should shift nothing, yet its vacuum step lies 0.26 ± 0.05 V from that of the stack with no layer, for an unknown cause. So the zero of these shifts is unsure by about that much, and those from the blank were mostly more negative than the measured ones.", "threshold_shift_of_all_cells_V": {"mean": -0.413, "standard_error": 0.068, "cells": 128, "mean_from_the_stack_with_no_layer": -0.148}, "r2SCAN": {"vacuum_step_hafnia_less_silica_eV": -1.751, "slab_gap_eV": 3.959, "highest_filled_state_shares": {"Si": 0.03, "O": 0.91, "Hf": 0.0, "La": 0.01, "Lu": 0.06}, "lowest_empty_state_shares": {"Si": 0.0, "O": 0.39, "Hf": 0.61, "La": 0.0, "Lu": 0.0}, "threshold_shift_V": 0.125, "largest_force_left_eV_per_angstrom": 0.295, "dopants": {"La": {"effective_coordination_number": 5.4, "oxygen_bond_angstrom": 2.417, "share_of_its_oxygens_on_Si": 0.39, "share_of_its_oxygens_on_Hf": 0.7}, "Lu": {"effective_coordination_number": 4.8, "oxygen_bond_angstrom": 2.182, "share_of_its_oxygens_on_Si": 0.44, "share_of_its_oxygens_on_Hf": 0.38}}, "Si_O_Si_bridges": 42, "oxygens_on_one_Si": 12, "O_O_bonds": 0}, "structure_from_the_learned_potentials": {"cell_angstrom": [10.5, 10.5, 29.0], "elements": "Si Si O O Si O O Si O Si Si Si O O O O Si Si O O O O Si O O O O O Si O Si O O O O O Si O Si O Si O O O O O O O O O Si O Si Si Si Si O Si O O O O O Si Si O O O O O O Si O O O O O O Hf O O O O O Hf O O Hf O Hf O O Hf O O O Hf Hf O Hf Hf O O Hf O O O O Hf Hf O Hf Hf Hf O O O O Hf O O O O O O O Hf O Hf Hf O O Hf O O O O Hf Hf Hf O Hf O O O La O Lu Lu Lu O O O O La O O La O O Lu La O O", "tags": "10011110111001011101001010100101101010011100011111101000111000010011101011221221211222222111112112122221121222212121111222111111212221212121112211111111111111111111", "positions_angstrom": [[3.929, 4.339, 16.418], [10.06, 7.42, 6.215], [2.42, 7.739, 7.353], [3.774, 8.028, 9.607], [1.276, 0.754, 11.951], [0.781, 3.436, 9.48], [5.879, 5.7, 9.886], [6.4, 3.985, 6.761], [5.783, 10.47, 10.804], [3.182, 0.332, 14.075], [8.093, 2.58, 11.169], [7.18, 6.887, 5.909], [9.618, 8.591, 7.267], [7.054, 3.558, 10.406], [2.889, 2.609, 8.278], [9.613, 7.902, 11.336], [0.415, 4.025, 10.954], [7.217, 4.88, 9.467], [6.654, 5.325, 5.819], [0.164, 5.631, 10.89], [2.307, 5.9, 5.558], [6.117, 7.909, 5.178], [4.833, 5.043, 10.988], [0.992, 3.598, 6.752], [3.999, 4.08, 9.982], [8.722, 7.001, 5.349], [0.835, 9.708, 12.18], [6.251, 1.048, 8.325], [8.091, 9.01, 7.632], [5.408, 4.415, 12.343], [3.432, 8.661, 8.204], [0.621, 9.324, 9.583], [4.764, 0.235, 13.458], [0.709, 1.144, 8.199], [9.379, 3.537, 11.186], [4.889, 4.062, 7.331], [9.223, 6.278, 11.175], [2.571, 5.163, 8.032], [4.986, 8.916, 5.803], [1.79, 7.602, 11.225], [1.526, 0.099, 9.115], [1.992, 0.837, 10.492], [0.806, 8.001, 5.311], [0.138, 6.085, 6.976], [6.625, 2.439, 6.18], [7.682, 2.3, 12.737], [8.066, 1.199, 10.336], [4.698, 5.506, 17.39], [3.504, 0.95, 15.556], [8.392, 5.924, 9.834], [3.381, 7.666, 11.111], [2.778, 10.134, 8.196], [0.564, 8.613, 11.051], [1.266, 2.675, 8.086], [3.678, 4.028, 8.398], [6.469, 0.862, 6.7], [3.9, 6.237, 11.554], [5.376, 9.75, 12.228], [1.331, 3.899, 12.294], [7.447, 4.266, 7.961], [7.717, 10.283, 6.644], [4.834, 8.659, 7.409], [3.55, 8.438, 5.116], [6.898, 0.3, 9.65], [1.484, 5.181, 6.806], [7.299, 7.582, 7.394], [2.324, 1.266, 13.088], [7.699, 9.475, 9.133], [8.384, 6.045, 12.558], [5.354, 0.035, 5.776], [4.076, 8.81, 12.005], [2.321, 7.546, 5.739], [4.863, 8.33, 15.714], [10.259, 4.702, 19.545], [3.802, 4.338, 23.832], [6.247, 7.832, 23.88], [5.456, 9.972, 17.905], [6.567, 6.08, 22.068], [7.684, 0.832, 22.348], [2.487, 9.428, 14.298], [3.846, 6.077, 21.872], [2.942, 1.018, 19.796], [2.635, 7.918, 20.268], [9.101, 9.58, 21.871], [7.684, 4.331, 22.354], [9.055, 7.833, 23.829], [3.801, 0.833, 23.823], [2.435, 7.829, 22.35], [6.242, 0.828, 23.873], [1.13, 4.51, 14.222], [5.319, 3.748, 15.816], [2.952, 9.391, 18.081], [9.205, 9.368, 19.794], [0.433, 9.986, 19.057], [9.048, 0.834, 23.824], [0.745, 8.558, 16.696], [4.236, 9.603, 19.63], [10.349, 6.08, 23.457], [3.069, 3.388, 17.506], [2.436, 4.332, 22.354], [5.1, 9.578, 23.452], [6.566, 2.582, 22.066], [1.321, 9.581, 22.07], [8.711, 6.071, 19.753], [9.88, 3.408, 14.48], [6.246, 4.327, 23.884], [2.273, 6.246, 18.26], [9.094, 2.586, 21.872], [5.098, 6.079, 23.46], [2.432, 0.832, 22.352], [3.845, 2.588, 21.873], [1.392, 8.164, 18.597], [7.687, 7.83, 22.353], [6.491, 4.097, 17.575], [1.316, 6.08, 22.063], [5.58, 2.346, 18.11], [0.339, 2.518, 18.447], [7.824, 7.837, 20.295], [9.288, 2.804, 19.806], [9.053, 4.338, 23.83], [3.848, 9.578, 21.867], [1.315, 2.581, 22.062], [5.204, 4.418, 19.671], [7.914, 4.218, 20.311], [2.629, 4.261, 20.147], [8.337, 0.867, 20.072], [4.392, 2.496, 19.792], [8.164, 2.686, 18.134], [10.348, 9.58, 23.459], [3.969, 6.02, 19.631], [0.997, 7.828, 23.88], [0.991, 0.832, 23.881], [5.097, 2.581, 23.458], [2.949, 4.873, 15.245], [0.996, 4.328, 23.88], [8.146, 9.517, 18.145], [3.804, 7.831, 23.822], [6.941, 0.789, 18.347], [10.346, 2.581, 23.456], [9.585, 3.106, 16.51], [0.566, 4.434, 16.562], [1.42, 4.385, 18.444], [6.571, 9.579, 22.06], [9.094, 6.082, 21.871], [10.176, 1.219, 16.059], [1.846, 0.85, 17.476], [5.52, 0.777, 20.082], [8.329, 8.104, 13.527], [9.325, 1.363, 13.833], [9.303, 9.555, 16.22], [7.845, 4.072, 16.056], [9.304, 9.819, 14.14], [8.003, 7.94, 15.604], [7.525, 5.778, 18.179], [6.361, 7.697, 17.297], [6.626, 9.024, 12.876], [7.273, 0.636, 16.298], [7.032, 4.317, 13.803], [5.05, 7.691, 19.41], [0.843, 6.348, 14.152], [5.398, 10.358, 15.677], [2.53, 7.536, 15.356], [10.124, 7.502, 19.325], [10.419, 1.531, 12.144]]}, "structure_after_r2SCAN": {"cell_angstrom": [10.5, 10.5, 29.0], "elements": "Si Si O O Si O O Si O Si Si Si O O O O Si Si O O O O Si O O O O O Si O Si O O O O O Si O Si O Si O O O O O O O O O Si O Si Si Si Si O Si O O O O O Si Si O O O O O O Si O O O O O O Hf O O O O O Hf O O Hf O Hf O O Hf O O O Hf Hf O Hf Hf O O Hf O O O O Hf Hf O Hf Hf Hf O O O O Hf O O O O O O O Hf O Hf Hf O O Hf O O O O Hf Hf Hf O Hf O O O La O Lu Lu Lu O O O O La O O La O O Lu La O O", "tags": "10011110111001011101001010100101101010011100011111101000111000010011101011221221211222222111112112122221121222212121111222111111212221212121112211111111111111111111", "positions_angstrom": [[4.339, 4.181, 16.18], [10.06, 7.42, 6.215], [2.42, 7.739, 7.353], [3.835, 8.039, 9.6], [1.253, 0.781, 11.951], [0.716, 3.464, 9.398], [6.002, 5.674, 9.944], [6.4, 3.985, 6.761], [5.826, 10.448, 10.721], [3.25, 0.531, 14.024], [8.257, 2.493, 11.149], [7.18, 6.887, 5.909], [9.618, 8.591, 7.267], [7.248, 3.554, 10.426], [2.889, 2.609, 8.278], [9.758, 7.906, 11.311], [0.503, 3.995, 10.909], [7.328, 4.866, 9.473], [6.654, 5.325, 5.819], [0.275, 5.6, 10.894], [2.307, 5.9, 5.558], [6.117, 7.909, 5.178], [4.931, 4.979, 10.995], [0.992, 3.598, 6.752], [4.076, 4.071, 9.957], [8.722, 7.001, 5.349], [1.185, 9.674, 12.198], [6.251, 1.048, 8.325], [8.091, 9.01, 7.632], [5.502, 4.345, 12.333], [3.432, 8.661, 8.204], [0.712, 9.33, 9.627], [4.651, 0.414, 13.143], [0.709, 1.144, 8.199], [9.509, 3.492, 11.296], [4.889, 4.062, 7.331], [9.351, 6.29, 11.09], [2.571, 5.163, 8.032], [4.986, 8.916, 5.803], [1.913, 7.547, 11.247], [1.554, 0.136, 9.134], [1.996, 0.922, 10.498], [0.806, 8.001, 5.311], [0.138, 6.085, 6.976], [6.625, 2.439, 6.18], [7.728, 2.15, 12.655], [8.16, 1.184, 10.214], [5.089, 5.366, 17.138], [3.853, 1.191, 15.376], [8.528, 5.919, 9.746], [3.501, 7.612, 11.089], [2.778, 10.134, 8.196], [0.726, 8.615, 11.089], [1.266, 2.675, 8.086], [3.678, 4.028, 8.398], [6.469, 0.862, 6.7], [3.99, 6.179, 11.549], [5.401, 9.845, 12.153], [1.557, 3.713, 12.07], [7.447, 4.266, 7.961], [7.717, 10.283, 6.644], [4.834, 8.659, 7.409], [3.55, 8.438, 5.116], [6.953, 0.305, 9.602], [1.484, 5.181, 6.806], [7.299, 7.582, 7.394], [2.193, 1.382, 13.164], [7.713, 9.447, 9.133], [8.432, 6.07, 12.414], [5.354, 0.035, 5.776], [4.281, 8.672, 12.043], [2.321, 7.546, 5.739], [5.186, 8.134, 15.26], [10.624, 4.496, 19.138], [4.237, 4.123, 23.468], [6.682, 7.617, 23.516], [5.79, 9.804, 17.467], [7.002, 5.865, 21.703], [8.119, 0.617, 21.983], [2.666, 9.642, 14.53], [4.281, 5.862, 21.507], [3.318, 0.779, 19.505], [3.026, 7.674, 19.915], [9.536, 9.365, 21.506], [8.12, 4.116, 21.989], [9.49, 7.618, 23.464], [4.236, 0.618, 23.458], [2.87, 7.614, 21.985], [6.677, 0.613, 23.508], [1.492, 4.208, 14.057], [5.755, 3.655, 15.571], [3.31, 9.17, 17.742], [9.56, 9.17, 19.406], [0.755, 9.714, 18.543], [9.484, 0.619, 23.46], [1.174, 8.033, 16.325], [4.614, 9.444, 19.276], [10.784, 5.865, 23.092], [3.556, 3.211, 17.314], [2.871, 4.116, 21.99], [5.535, 9.363, 23.087], [7.001, 2.367, 21.701], [1.756, 9.366, 21.705], [9.106, 5.879, 19.396], [10.231, 3.053, 14.255], [6.681, 4.112, 23.519], [2.674, 5.987, 17.957], [9.529, 2.37, 21.507], [5.533, 5.864, 23.095], [2.867, 0.617, 21.988], [4.28, 2.373, 21.509], [1.797, 7.884, 18.239], [8.122, 7.615, 21.989], [6.943, 3.927, 17.315], [1.752, 5.865, 21.698], [5.986, 2.186, 17.786], [0.756, 2.28, 18.182], [8.224, 7.651, 19.933], [9.676, 2.578, 19.461], [9.488, 4.123, 23.465], [4.284, 9.363, 21.503], [1.75, 2.366, 21.698], [5.608, 4.22, 19.377], [8.314, 4.009, 19.94], [3.043, 4.026, 19.829], [8.706, 0.642, 19.717], [4.739, 2.348, 19.402], [8.544, 2.441, 17.809], [10.783, 9.364, 23.094], [4.38, 5.844, 19.288], [1.432, 7.613, 23.515], [1.426, 0.617, 23.517], [5.532, 2.366, 23.094], [3.344, 4.672, 15.013], [1.431, 4.113, 23.515], [8.496, 9.337, 17.731], [4.24, 7.616, 23.457], [7.293, 0.6, 17.927], [10.782, 2.366, 23.092], [9.987, 2.848, 16.238], [1.046, 4.082, 16.245], [1.831, 4.153, 18.151], [7.006, 9.364, 21.695], [9.53, 5.867, 21.507], [10.422, 0.878, 15.893], [2.201, 0.616, 17.147], [5.904, 0.566, 19.668], [8.289, 8.082, 13.336], [9.224, 1.068, 13.86], [9.844, 9.121, 15.965], [8.294, 3.911, 15.819], [9.619, 9.523, 13.926], [8.354, 7.654, 15.358], [7.886, 5.657, 17.86], [6.646, 7.53, 16.951], [6.667, 9.435, 13.063], [7.516, 0.586, 15.806], [7.298, 4.223, 13.642], [5.441, 7.529, 19.093], [1.192, 6.031, 13.927], [5.648, 10.24, 15.252], [2.909, 7.397, 14.808], [10.52, 7.297, 19.001], [10.258, 1.24, 12.045]]}, "run_times": ["melt and quench of 2 cells with the learned potential PET-MAD, 64 runs (164 atoms): 2,017 to 5,329 s each on 4 vCPUs (AMD EPYC, Intel Xeon).", "r²SCAN relaxation, 128 runs (164 atoms): 129 to 757 s each on 16 vCPUs (AMD EPYC, Intel Xeon).", "HSE06 single point, 4 runs (164 atoms): 446 to 732 s each on 16 vCPUs (AMD EPYC, Intel Xeon)."]}